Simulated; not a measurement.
{"formula": "YAlO3", "space_group": "Pnma", "property": "the electronic and static permittivities, Born charges and optical vibrations at Γ", "method": {"name": "the dielectric response, starting from the crystal as relaxed in r²SCAN+D3", "program": "our DFT code", "run_in": "r²SCAN+D3", "as_run": ["Our DFT code calculated the response to a field and the vibrations at Γ by perturbation theory in r²SCAN+D3, for the relaxed crystal."], "by_quantity": ["birefringence: r²SCAN+D3, of the electrons alone, at long wavelengths; in size", "refractive index: r²SCAN+D3, of the electrons alone, at long wavelengths"], "in_general": "Perturbation theory gives the electronic permittivity and, except in most magnets, the Born charges. Where it can't take the ground state's functional, another stands in. Harmonic vibrations give the ions' part. Against measurements, r²SCAN's electronic permittivity was typically 5% off (HSE06's 2%), at worst 31% high or 66% low, and the top frequency 3%. Across 120 crystals, r²SCAN's static permittivity was typically 4% off below 20, and 21% above. Our DFT code gives the electrons' response and force constants. A repeat uses VASP. Our own scripts take slopes where runs give only forces or Berry phases, impose symmetry and sum rules, find the modes, and apply Gonze and Lee's formulas."}, "notes": ["Our DFT code calculated the response to a field and the vibrations at Γ by perturbation theory in r²SCAN+D3, for the relaxed crystal."], "structure": {"cell": {"a": 5.305, "b": 7.356, "c": 5.166}, "sites": [["Y", "4c", 0.0521, 0.25, 0.4881], ["Al", "4a", 0, 0, 0], ["O", "4c", 0.479, 0.25, 0.5834], ["O", "8d", 0.2069, 0.544, 0.7065]], "relaxed_in": "r²SCAN+D3", "starting_structure": "a calculated one from the Materials Project"}, "values": {"electronic_permittivity": 3.85, "static_permittivity": 16.4, "refractive_index": 1.961, "birefringence": 0.032, "lowest_optical_vibration_at_Γ_in_cm⁻¹": 132, "highest_vibration_at_Γ_without_the_longitudinal_shift_in_cm⁻¹": 748, "highest_vibration_at_Γ_with_the_longitudinal_shift_in_cm⁻¹": 773}, "notes_on_the_results": {"notes": ["Electronic permittivity ε∞, with the ions held: 3.85 along a, 3.78 along b and 3.91 along c, with a mean of 3.85. Well below the gap and above the vibrations, the mean gives a refractive index of 1.961, and the birefringence is 0.032.", "Born charges in e, as means over directions: Y +3.87, Al +2.96, O1 −2.28 (principal values −2.54, −2.33 and −1.99), O2 −2.27.", "Static permittivity, with the ions free and the cell held: 15.9 along a, 16.1 along b and 17.1 along c, with a mean of 16.4. Of the 12.5 that the ions add to the mean, 2.66 comes from the vibration at 239 cm⁻¹ (kinetic energy 45% O, 42% Y and 13% Al), 2.61 from that at 229 cm⁻¹ (53% O, 37% Y and 10% Al) and 2.15 from that at 255 cm⁻¹ (46% Y, 39% O and 15% Al). The lowest vibration that adds 0.1 or more is at 167 cm⁻¹ (83% Y and 12% Al), and adds 0.23. The polar vibrations' mean frequency, weighted by what each adds and taken over inverse squares, is 274 cm⁻¹.", "Optical vibrations at Γ, without the longitudinal shift, run from 132 to 748 cm⁻¹, and number 57. The lowest one's kinetic energy is 89% Y, and the highest one's 100% O. With the field that a long polar wave brings, the highest frequency in any direction is 773 cm⁻¹, and that vibration's kinetic energy is 63% O and 33% Al."]}, "run_times": {"this_calculation": ["Our DFT code, r²SCAN+D3 DFPT Γ-point phonons, permittivity and Born charges with their ground state (20 atoms, 54 k-points, 54-point k-mesh for the density and further k-points of its own for the field's response): 34 s on 16 vCPUs (Intel Xeon)."]}}